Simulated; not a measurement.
{"formula": "Al5Se8", "space_group": "F-43m", "property": "electric field gradients and quadrupole couplings", "method": {"name": "r²SCAN", "program": "dft", "known_error": "In our tests on 74 crystals, 83 quadrupole couplings of various elements lay typically 10% from the measured ones, and within 25% four times in five, though small ones can be far off."}, "notes": ["The gradients are for atoms at rest. Vzz is the tensor's principal value of largest size. A coupling is the size of eQVzz/h, for the isotope's tabulated quadrupole moment Q (Stone, IAEA, INDC(NDS)-0833, 2021). A site's number counts its element's sites in the structure's order."], "caution": "Some of these results are doubtful; see the notes after them.", "values": {"sites": {"Al1": {"Vzz_1e21_V_per_m2": 0.0}, "Al2": {"Vzz_1e21_V_per_m2": 0.47, "asymmetry": 0.0, "Vzz_axis": "along ⟨111⟩", "isotope": "27Al", "quadrupole_coupling_size_MHz": 1.65, "highest_NQR_line_MHz": 0.495}, "Se1": {"Vzz_1e21_V_per_m2": 11.4, "asymmetry": 0.0}, "Se2": {"Vzz_1e21_V_per_m2": -0.65, "asymmetry": 0.0}}}, "structure": {"cell": {"a": 10.444}, "sites": [["Al", "4a", 0, 0, 0], ["Al", "16e", 0.3847, 0.3847, 0.3847], ["Se", "16e", 0.1337, 0.1337, 0.1337], ["Se", "16e", 0.623, 0.623, 0.623]], "relaxed_in": "r²SCAN", "starting_structure": "a calculated one from the Materials Project"}, "ground_state": {"method": "r²SCAN", "program": "dft", "energy_above_hull_meV_per_atom": 84, "magnetic_order": "none"}, "notes_on_the_results": {"notes": ["By Löwdin's projections, Al2's p orbital along the axis of Vzz holds 0.57 electrons, and the two across it 0.59 each on average. These counts move charge from anions to cations, so they compare only between sites with like neighbours, and to about 0.03 electron. In our tests an imbalance of under 0.2 electron followed the gradient poorly.", "At Se1 and Se2, a coarser mesh of k-points may change the gradient by up to a quarter, or by 0.04 × 10²¹ V/m² where it is small."]}, "run_times": {"this_property": ["r²SCAN single point with electric field gradients, 2 runs (13 atoms): 24 s (7×7×7 k-mesh) and 36 s (9×9×9 k-mesh) on 4 vCPUs (Intel Xeon).", "r²SCAN single point (13 atoms, 7×7×7 k-mesh): 28 s on 4 vCPUs (Intel Xeon).", "Together these used 5.9 vCPU-minutes."]}}